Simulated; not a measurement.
{"formula": "BN", "crystal": "cubic BN", "space_group": "F-43m", "property": "how much a point defect lowers the lattice thermal conductivity", "of": {"defect": "La on B's site", "site": "4a (0, 0, 0)", "charge": 0, "unpaired_electrons": 0, "guest's_distance_from_that_site_in_r²SCAN_Å": 0.0, "masses_amu": {"La": 138.9, "B": 10.8}, "1e20_per_cm3_as_percent_of_the_atoms": 0.059}, "series": ["Defects on B's site in cubic BN, at a charge of 0, as scatterers of heat", "La on B's site in cubic BN, at each charge, as a scatterer of heat", "La on B's site in different crystals, at a charge of 0, as a scatterer of heat"], "method": {"programs": "VASP 6.6.1 for the forces, phono3py 4.13 for three-phonon scattering and the Boltzmann equation, FourPhonon 1.3 for four-phonon scattering, and our own scripts for the sum over the three lowest branches, isotope scattering (by Tamura's formula), relaxations, force constants and T-matrix", "steps": ["The defect's spin and starting structure were taken from a separate search of ours in VASP, among several structures. By that search's energies in r²SCAN, set against HSE06's band edges, this is its stable charge for Fermi levels from 1.23 to 5.79 eV above the valence-band top, in a gap of 5.79 eV.", "It was relaxed in r²SCAN in supercells of 64 and 216 sites, and from r²SCAN's structure in HSE06 and in PBEsol in 64, each at that method's own lattice constants. Since one k-point can distort a defect in the small supercell, r²SCAN relaxed it there with 4 symmetric ones, and the force that one alone then leaves was taken out of the other two methods' relaxations. Its distances and stretching constants are given for the large supercell in r²SCAN, and for the small one in the other two.", "In each of those, force constants were calculated for the guest and its first neighbours, and for any far-moved or spin-bearing atoms and their neighbours, by moves of ±0.02 Å, with symmetry used for equivalent atoms. HSE06 and PBEsol take the change from the small supercell to the large one from r²SCAN. Further out, to about 7 Å, the change in the force constants comes from the defect's strain and the pure crystal's third-order constants.", "Each phonon's rate of scattering is the T-matrix's, which holds to all orders for one defect in an endless crystal (after Mingo and others, 2010). It's averaged over the defect's orientations, multiplied by the concentration, and added to the phonon's other rates. A rate that is given for a frequency is a weighted mean over the phonons within about 12% of it, each scaled to it as the fourth power (or within about 20% and as the square, for the pure crystal's). So near a sharp resonance it can be far from the rate at that very frequency. Mass and bonds interfere, so their separate parts don't add up to the whole. A resonance here is a frequency at which one scattering channel's phase shift rises through an odd multiple of π/2, where that channel scatters as strongly as it can. It may be sharp or very broad, and is counted only if the shift goes on by at least 0.1π before it falls back. The shifts are found with the crystal's spectrum smoothed over about 0.2% of its highest frequency, so a resonance that needs a sharper feature of that spectrum, such as a flat band's edge, isn't counted. In 200 tests on coarser grids of frequencies and wavevectors, 96% gave the same result within 3%. In the others the lowest resonance moved by up to 60%, or was found on only one grid.", "The pure crystal was relaxed in each method, at 0 K and with no thermal expansion. HSE06's was relaxed in r²SCAN with the hybrid's change in the forces and stress added, as found in a supercell of 64 atoms.", "Its harmonic force constants come from moving each atom by ±0.02 Å, in r²SCAN in a supercell of 216 atoms. HSE06's and PBEsol's are those, plus the method's own difference from r²SCAN in 64 atoms. Each supercell has one k-point, away from Γ, and a cutoff of 420 eV. The dipoles' long-range part has VASP's Born charges in PBEsol, and the electronic permittivity in r²SCAN from our DFT code. It's multiplied by 0.97 in HSE06 and 0.83 in PBEsol, as fitted to their distant force constants.", "Its third- and fourth-order constants were fitted to the forces in small, randomly shaken supercells, in r²SCAN and in PBEsol. HSE06 has no fit of its own. It takes r²SCAN's, with the third order multiplied by 1.06, the ratio of the two methods' cubic forces in one shaken supercell.", "The conductivity is the lattice's alone, with three-phonon, four-phonon and natural isotope scattering, and is a mean over directions unless one is named. Relaxation times were summed over a mesh of 29,791 wavevectors, except in the three lowest branches, which our own script summed over 6,000 distinct ones that crowd towards Γ. There the three- and four-phonon rates are interpolated, with the three-phonon ones near Γ calculated on meshes two and four times as fine. For longer waves than were calculated, both are taken to fall as the square of the frequency. What the full solution of the Boltzmann equation adds to the relaxation times' result was taken from a mesh of 9,261 wavevectors, and the tunnelling between branches was added."], "known_error": "This method missed our pass mark against measurements at 300 K. For 11 impurities that give few free carriers, r²SCAN's added thermal resistivity is typically off by a factor of 1.6, either way, where the mark was 1.5. The worst three are off by 2.5 to 3, and the conductivity itself typically by 22%. Of 21 pairs of their samples that differ clearly, 15 are in the right order. A twelfth impurity gave no result. The change in the force constants is cut off beyond the nearest atoms, in every method alike. Against r²SCAN's own forces for a frozen sound wave, on ten dopants, that put the bonds' part of the scattering off by about 10% in the middle of the acoustic band, and by a typical factor of 1.5 (2.7 at worst) at the lowest frequencies tested, either way. Against published calculations of 12 defects, r²SCAN's added resistivity is within 40% for nine. For three shallow dopants it's about two to four times smaller than theirs, which we haven't explained."}, "results": {"r²SCAN": {"mean_conductivity_at_300_K_W_per_m_K": {"pure": 788, "1e17 per cm³": 781, "1e18 per cm³": 744, "1e19 per cm³": 583, "1e20 per cm³": 239, "1e21 per cm³": 54.9}, "defects_per_cm3_that_lower_it_by": {"a tenth": 2.3e+18, "half": 3.6e+19}, "with_1e20_defects_per_cm3": {"fall_at_300_K_percent": 70, "added_thermal_resistivity_at_300_K_m_K_per_kW": 2.9, "conductivity_at_300_K_with_part_of_the_scattering_W_per_m_K": {"the change of mass alone": 317, "the change of the bonds alone": 299}, "other_conductivities_W_per_m_K": {"at 200 K": {"pure": 1530, "with_defects": 279}, "at 400 K": {"pure": 588, "with_defects": 229}, "at 600 K": {"pure": 414, "with_defects": 206}, "with boundaries that limit free paths to 20 nm, at 300 K": {"pure": 67.5, "with_defects": 52.0}, "with boundaries that limit free paths to 100 nm, at 300 K": {"pure": 216, "with_defects": 116}, "with boundaries that limit free paths to 1000 nm, at 300 K": {"pure": 535, "with_defects": 180}}, "below_which_half_of_the_heat_is_carried_by_relaxation_times_at_300_K": {"frequency_THz": {"pure": 11}, "free_path_nm": {"pure": 270}}, "mean_scattering_rates_of_phonons_at_300_K_per_ns": {"3 THz": {"by_the_defects": 10, "by_their_mass_alone": 4.1, "by_their_bonds_alone": 0.75, "in_the_pure_crystal": 5.4}, "4 THz": {"by_the_defects": 260, "by_their_mass_alone": 24, "by_their_bonds_alone": 2.6, "in_the_pure_crystal": 9.0}, "6 THz": {"by_the_defects": 140, "by_their_mass_alone": 1000, "by_their_bonds_alone": 17, "in_the_pure_crystal": 19}, "8 THz": {"by_the_defects": 74, "by_their_mass_alone": 180, "by_their_bonds_alone": 81, "in_the_pure_crystal": 27}, "12 THz": {"by_the_defects": 100, "by_their_mass_alone": 61, "by_their_bonds_alone": 280, "in_the_pure_crystal": 39}, "16 THz": {"by_the_defects": 140, "by_their_mass_alone": 56, "by_their_bonds_alone": 170, "in_the_pure_crystal": 69}}}, "lowest_resonance": {"frequency_THz": 4.6}, "the_guest's_neighbours": [{"to": "4 N", "distance_Å": 2.05, "stretching_constant_eV_per_Å2": 22.0}], "B's_neighbours_in_the_pure_crystal": [{"to": "4 N", "distance_Å": 1.56, "stretching_constant_eV_per_Å2": 9.3}], "principal_stiffnesses_against_moving_that_atom_alone_eV_per_Å2": {"La": [38.7, 38.7, 38.7], "B in the pure crystal": [33.1, 33.1, 33.1]}}, "HSE06": {"mean_conductivity_at_300_K_W_per_m_K": {"pure": 879, "1e17 per cm³": 871, "1e18 per cm³": 828, "1e19 per cm³": 645, "1e20 per cm³": 262, "1e21 per cm³": 60.9}, "defects_per_cm3_that_lower_it_by": {"a tenth": 2.2e+18, "half": 3.5e+19}, "with_1e20_defects_per_cm3": {"fall_at_300_K_percent": 70, "added_thermal_resistivity_at_300_K_m_K_per_kW": 2.7, "conductivity_at_300_K_with_part_of_the_scattering_W_per_m_K": {"the change of mass alone": 336, "the change of the bonds alone": 326}, "other_conductivities_W_per_m_K": {"at 200 K": {"pure": 1720, "with_defects": 305}, "at 400 K": {"pure": 651, "with_defects": 251}, "at 600 K": {"pure": 460, "with_defects": 228}, "with boundaries that limit free paths to 20 nm, at 300 K": {"pure": 69.4, "with_defects": 53.9}, "with boundaries that limit free paths to 100 nm, at 300 K": {"pure": 226, "with_defects": 123}, "with boundaries that limit free paths to 1000 nm, at 300 K": {"pure": 579, "with_defects": 193}}, "below_which_half_of_the_heat_is_carried_by_relaxation_times_at_300_K": {"frequency_THz": {"pure": 11}, "free_path_nm": {"pure": 310}}, "mean_scattering_rates_of_phonons_at_300_K_per_ns": {"3 THz": {"by_the_defects": 10, "by_their_mass_alone": 3.8, "by_their_bonds_alone": 0.73, "in_the_pure_crystal": 4.7}, "4 THz": {"by_the_defects": 300, "by_their_mass_alone": 21, "by_their_bonds_alone": 2.5, "in_the_pure_crystal": 8.4}, "6 THz": {"by_the_defects": 130, "by_their_mass_alone": 990, "by_their_bonds_alone": 17, "in_the_pure_crystal": 16}, "8 THz": {"by_the_defects": 69, "by_their_mass_alone": 200, "by_their_bonds_alone": 84, "in_the_pure_crystal": 23}, "12 THz": {"by_the_defects": 99, "by_their_mass_alone": 64, "by_their_bonds_alone": 290, "in_the_pure_crystal": 35}, "16 THz": {"by_the_defects": 140, "by_their_mass_alone": 57, "by_their_bonds_alone": 170, "in_the_pure_crystal": 65}}}, "lowest_resonance": {"frequency_THz": 4.5}, "the_guest's_neighbours": [{"to": "4 N", "distance_Å": 2.03, "stretching_constant_eV_per_Å2": 23.8}], "B's_neighbours_in_the_pure_crystal": [{"to": "4 N", "distance_Å": 1.56, "stretching_constant_eV_per_Å2": 10.5}], "principal_stiffnesses_against_moving_that_atom_alone_eV_per_Å2": {"La": [38.9, 38.9, 38.9], "B in the pure crystal": [34.8, 34.8, 34.8]}}, "PBEsol": {"mean_conductivity_at_300_K_W_per_m_K": {"pure": 844, "1e17 per cm³": 837, "1e18 per cm³": 797, "1e19 per cm³": 624, "1e20 per cm³": 256, "1e21 per cm³": 59.7}, "defects_per_cm3_that_lower_it_by": {"a tenth": 2.3e+18, "half": 3.6e+19}, "with_1e20_defects_per_cm3": {"fall_at_300_K_percent": 70, "added_thermal_resistivity_at_300_K_m_K_per_kW": 2.7, "conductivity_at_300_K_with_part_of_the_scattering_W_per_m_K": {"the change of mass alone": 327, "the change of the bonds alone": 316}, "other_conductivities_W_per_m_K": {"at 200 K": {"pure": 1640, "with_defects": 299}, "at 400 K": {"pure": 626, "with_defects": 245}, "at 600 K": {"pure": 436, "with_defects": 219}, "with boundaries that limit free paths to 20 nm, at 300 K": {"pure": 69.5, "with_defects": 53.9}, "with boundaries that limit free paths to 100 nm, at 300 K": {"pure": 225, "with_defects": 122}, "with boundaries that limit free paths to 1000 nm, at 300 K": {"pure": 566, "with_defects": 191}}, "below_which_half_of_the_heat_is_carried_by_relaxation_times_at_300_K": {"frequency_THz": {"pure": 11}, "free_path_nm": {"pure": 290}}, "mean_scattering_rates_of_phonons_at_300_K_per_ns": {"3 THz": {"by_the_defects": 12, "by_their_mass_alone": 4.3, "by_their_bonds_alone": 0.79, "in_the_pure_crystal": 5.2}, "4 THz": {"by_the_defects": 480, "by_their_mass_alone": 26, "by_their_bonds_alone": 2.7, "in_the_pure_crystal": 9.2}, "6 THz": {"by_the_defects": 110, "by_their_mass_alone": 1000, "by_their_bonds_alone": 19, "in_the_pure_crystal": 17}, "8 THz": {"by_the_defects": 68, "by_their_mass_alone": 170, "by_their_bonds_alone": 98, "in_the_pure_crystal": 23}, "12 THz": {"by_the_defects": 100, "by_their_mass_alone": 60, "by_their_bonds_alone": 260, "in_the_pure_crystal": 37}, "16 THz": {"by_the_defects": 140, "by_their_mass_alone": 59, "by_their_bonds_alone": 150, "in_the_pure_crystal": 69}}}, "lowest_resonance": {"frequency_THz": 4.4}, "the_guest's_neighbours": [{"to": "4 N", "distance_Å": 2.03, "stretching_constant_eV_per_Å2": 23.0}], "B's_neighbours_in_the_pure_crystal": [{"to": "4 N", "distance_Å": 1.56, "stretching_constant_eV_per_Å2": 10.0}], "principal_stiffnesses_against_moving_that_atom_alone_eV_per_Å2": {"La": [37.3, 37.3, 37.3], "B in the pure crystal": [33.0, 33.0, 33.0]}}}, "agreement": "At 300 K, 1e20 of these defects per cm³ lower the mean conductivity by 70% in r²SCAN, 70% in HSE06 and 70% in PBEsol. So the methods agree closely on the added resistivity, whose largest value is 1.09 times the smallest. Beside that of the B that it replaces, the guest's mean stiffness is 17% higher in r²SCAN, 12% higher in HSE06 and 13% higher in PBEsol. In every method the changes of mass and of the bonds scatter about equally. The lowest resonance is at 4.6 THz in r²SCAN, 4.5 THz in HSE06 and 4.4 THz in PBEsol.", "structure": {"host": {"cell_in_Å": {"r²SCAN": {"a": 3.613}, "HSE06": {"a": 3.597}, "PBEsol": {"a": 3.607}}, "sites_in_r²SCAN": [["B", "4a", 0.0, 0.0, 0.0], ["N", "4c", 0.25, 0.25, 0.25]], "starting_structure": "a measured one from the Crystallography Open Database"}, "the_guest's_place_in_r²SCAN_as_fractions_of_the_cell": [0.001, 0.0, 0.999], "nearby_atoms_in_r²SCAN_in_Å_from_the_guest_with_x_along_a_and_y_in_the_plane_of_a_and_b": [["La", 0.0, 0.0, 0.0], ["N", 1.18, 1.18, 1.19], ["N", -1.19, 1.18, -1.18], ["N", 1.18, -1.19, -1.18], ["N", -1.19, -1.19, 1.19], ["B", 1.89, 1.89, 0.06], ["B", -1.89, -1.89, 0.06], ["B", -1.89, 0.06, -1.89], ["B", -0.06, 1.89, -1.89], ["B", 1.89, 0.06, 1.89], ["B", -0.06, -1.89, 1.89], ["B", 1.89, -1.89, -0.06], ["B", 0.06, -1.89, -1.89], ["B", 1.89, -0.06, -1.89], ["B", -1.89, 1.89, -0.06], ["B", -1.89, -0.06, 1.89], ["B", 0.06, 1.89, 1.89]]}, "notes": {"on all the methods": ["These values are for this defect alone, spread at random, with no clusters or precipitates. The higher concentrations may be far more than the crystal can dissolve.", "Spin–orbit coupling is left out.", "In r²SCAN, the added resistivity at 1e20 per cm³ changes by 1.8% without the finest mesh of wavevectors, by relaxation times.", "In the small supercell, one k-point leaves a force of up to 0.31 eV/Å in r²SCAN on the structure that was relaxed with several. So the defect feels its periodic images strongly there, and the other methods' differences from r²SCAN are less sure.", "The pure crystal's own force constants and scattering rates were calculated once beforehand, in 86 core-hours, which the runs below leave out."]}, "run_times": ["r²SCAN relaxation in VASP (64 atoms): 270 s on 32 vCPUs (AMD EPYC).", "r²SCAN relaxation in VASP, 2 runs (64 to 216 atoms): 78 to 969 s each on 16 vCPUs (AMD EPYC, Intel Xeon).", "r²SCAN force constants in VASP, 3 runs (64 to 216 atoms): 416 to 2,510 s each on 16 vCPUs (AMD EPYC, Intel Xeon).", "the change in the force constants, and the supercell's stability, 4 runs: 1 to 2 s each on 4 vCPUs (AMD EPYC, Intel Xeon).", "the T-matrix, and the Boltzmann equation in phono3py, 3 runs: 272 to 309 s each on 16 vCPUs (Intel Xeon).", "the scattering's phase shifts, for any resonances, 3 runs: 99 to 117 s each on 16 vCPUs (AMD EPYC).", "HSE06 relaxation in VASP (64 atoms): 262 s on 16 vCPUs (AMD EPYC).", "HSE06 force constants in VASP (64 atoms): 1,358 s on 16 vCPUs (AMD EPYC).", "PBEsol relaxation in VASP (64 atoms): 68 s on 16 vCPUs (AMD EPYC).", "PBEsol force constants in VASP (64 atoms): 196 s on 16 vCPUs (AMD EPYC)."]}